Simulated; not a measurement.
{"formula": "Sc4MgC2Te", "space_group": "P-6m2", "property": "a calculation that gave no result", "of": {"calculation": "magnetocrystalline anisotropy", "settings": {"functional": "r2SCAN", "self-consistent": false}}, "method": {"name": "magnetocrystalline anisotropy, for the crystal as relaxed in r²SCAN", "program": "dft"}, "caution": "The crystal's structure or ground state is in some doubt; see the notes after the results.", "structure": {"cell": {"a": 3.446, "c": 14.78}, "sites": [["Sc", "2g", 0, 0, 0.3515], ["Sc", "2h", "1/3", "2/3", 0.1896], ["Mg", "1a", 0, 0, 0], ["C", "2i", "2/3", "1/3", 0.2715], ["Te", "1d", "1/3", "2/3", 0.5]], "relaxed_in": "r²SCAN", "starting_structure": "a calculated one from the Open Quantum Materials Database"}, "ground_state": {"method": "r²SCAN", "program": "dft", "energy_above_hull_meV_per_atom": 47, "magnetic_order": "antiferromagnetic"}, "notes_on_the_results": {"notes": ["The anisotropy is not settled, since the spins' response to spin–orbit coupling could not be solved.", "The remaining notes are on the crystal's structure and ground state.", "Only some starts reach its moments, and DFT often gives such a metal moments that the real one lacks, so this one's may not be real."]}, "run_times": {"this_calculation": ["r²SCAN single point with force-theorem magnetic anisotropy, stopped by an error (8 atoms, 363 k-points, spin-polarised): 39 s on 16 vCPUs (AMD EPYC)."]}}